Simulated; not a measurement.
{"step": "MoO2Cl2* + Al* → MoO2Cl* + AlCl*", "face": "Mo(111)", "about": "Part of a network of reactions for the thermal atomic layer deposition of Mo on itself. The slab was cut from the crystal at rev-vdW-DF2's lattice (a = 3.149 Å), and is 9.7 Å thick, with its lowest 50% of atoms held. In rev-vdW-DF2 its surface energy is 8% above that of the lowest face that was tried, (110). In rev-vdW-DF2's tests of this slab with Cl, CO and an adatom, a finer k-mesh than the energies' moved an energy of adsorption by up to 0.03 eV (1.5%), a wider cell (where the site was the same) by 0.010 eV (0.6%), and more held layers by 0.06 eV (3.7%), where the percentages are of those energies' mean size.", "method": "Plane-wave PAW DFT in our DFT code. rev-vdW-DF2 made the structures and vibrations, from starts that learned potentials proposed, and r²SCAN+rVV10, optB88-vdW and RPBE are single points on those structures. optB88-vdW is close kin to rev-vdW-DF2, so their agreement shows little, and RPBE has no dispersion, so it binds large fragments too weakly. A star marks what is adsorbed. Each fragment is alone in its cell on a clean face, where a film that grows is crowded and rough. Energies are electronic, with no zero-point energy unless they say so. The slab is Mo84, with its lowest 42 atoms held, in a cell of 1.20 nm² by 25 Å, with a dipole correction. Its k-mesh is 2×2 shifted for structures and 3×3 shifted for energies, which are extrapolated from a Gaussian smearing of 0.2 eV. Each energy had a search for lower electronic states. rev-vdW-DF2's also tested for a magnet, and the other methods have spin only where it found one. Wavenumbers are with the slab held still, so by the reduced mass the stretch of a bond to one of its atoms is too low, by up to about half where that atom is much the lighter. Reactants and products are each at their lowest found, and apart, from runs that aren't among those timed here. For a metal complex that any cycle doses, a whole silane, H2, O2, O3 and N2O, that is only among the forms in which it lands from the gas. Atoms count as bonded within 1.22 times the sum of their covalent radii plus 0.1 Å, and hollows of different stacking aren't told apart.", "search": "The learned potential PET-MAD began 18 scans and 40 guesses with the bonds half made, and refined the lowest, which it also tried at 24 other places. Another learned potential climbed from 32 copies of the lowest tops. DFT tried 2 of the lowest paths, and a lower one may exist. Moves between sites and conformers are taken to be faster than the step. One calculator jumped between all these structures, which is the likely cause of any warning on its trajectory's energy.", "known_errors": ["Against 15 barriers of small molecules on Ru, Rh, Ir and NiAl, derived from measurements (three are those of functionals that match molecular beams, one of them RPBE), the mean absolute error was 0.41 eV (46% of the mean size) in rev-vdW-DF2, 0.50 (55%) in r²SCAN+rVV10, 0.35 (39%) in optB88-vdW and 0.16 (18%) in RPBE. On average rev-vdW-DF2 put the 7 from the gas 0.56 eV (77%) too low, the 5 splittings on the surface 0.29 eV (31%) too low and the 3 recombinations 0.28 eV (22%) too high. In rev-vdW-DF2, 29 differences between them of over 0.2 eV (0.87 on average) were 58% off, and 86% had the right sign. So rev-vdW-DF2 missed our pass mark (0.2 eV and 25%, with differences under 50% off and 85% right in sign). RPBE met it. Trends between faces are barely tested. No measured case had a halogen, a precursor or a large ligand, or was on Mo or a silicide.", "In all 26 whole reactions that were checked against tabulated enthalpies (of metal halides, carbonyls and RuO₄), all four methods put the way from the gaseous precursor to the film too far uphill, by a mean 1.6 to 1.9 eV a molecule (47% to 57% of the mean size). Their spread doesn't show this error, and how it's shared among the steps is unknown.", "A random 162 steps were searched again on PET-MAD alone, about three times as hard and from another seed. In rev-vdW-DF2 its top was over 0.1 eV lower (about 14% of a typical barrier) in 24, and that much higher in 11. Only 10 of the lower ones were converged saddles that lead to the products, and those were at most 0.5 eV lower.", "As a test of the program alone, VASP made r²SCAN+rVV10 single points on the same structures for 1099 steps of smaller fragments without spin. Its barriers differed from our DFT code's by a mean 0.004 eV (0.6% of their mean size), and by at most 0.03."], "outcome": "The top is a saddle that was converged on DFT's forces, with a negative curvature along its mode. DFT relaxations from its two sides gave the structures before and after it. Those could stop at 0.05 eV/Å, so either may be a shelf and no true minimum.", "top_above_the_reactants_eV": {"rev-vdW-DF2": 0.53, "r²SCAN+rVV10": 0.65, "optB88-vdW": 0.52, "RPBE": 0.47, "range": "0.18 eV, 33% of their mean size (0.13 eV without RPBE)"}, "reaction_energy_eV": {"rev-vdW-DF2": -0.28, "r²SCAN+rVV10": -0.26, "optB88-vdW": -0.33, "RPBE": -0.49, "range": "0.23 eV, 68% of their mean size (0.07 eV without RPBE)", "signs": "agree"}, "rates": {"about": "By transition-state theory, at kT/h over the highest in free energy of the top and the two sides, with no tunnelling, diffusion or count of equivalent paths. Where two fragments meet, a constant is per site, and is to be multiplied by both coverages. The adsorbate's atoms vibrate harmonically on a rigid slab, with imaginary modes and those under 50 cm⁻¹ raised to that, which understates the entropy of what is loosely bound.", "°C": [200, 300, 400], "forward": {"rev-vdW-DF2_zero_point_change_to_the_top_eV": 0.0, "rev-vdW-DF2_prefactor_over_the_top_at_300_°C_per_s": "4.2e+12", "log10_rate_constant_per_s": {"rev-vdW-DF2": [7.0, 8.0, 8.7], "r²SCAN+rVV10": [5.7, 6.9, 7.8], "optB88-vdW": [7.1, 8.1, 8.8], "RPBE": [7.6, 8.5, 9.1], "range": [1.9, 1.6, 1.3], "range_without_RPBE": [1.4, 1.2, 1.0]}}, "backward": {"rev-vdW-DF2_zero_point_change_to_the_top_eV": 0.0, "rev-vdW-DF2_prefactor_over_the_top_at_300_°C_per_s": "1.7e+12", "log10_rate_constant_per_s": {"rev-vdW-DF2": [3.6, 5.1, 6.2], "r²SCAN+rVV10": [2.5, 4.2, 5.4], "optB88-vdW": [3.2, 4.8, 5.9], "RPBE": [1.9, 3.7, 5.0], "range": [1.7, 1.4, 1.2], "range_without_RPBE": [1.1, 0.9, 0.8]}}}, "in_rev-vdW-DF2": {"apart": {"MoO2Cl2*": "Mo to 7 Mo; Cl to 2 Mo (×2); O to 2 Mo; O to 1 Mo", "Al*": "Al to 7 Mo", "AlCl*": "Al to 7 Mo; Cl to 1 Mo", "MoO2Cl*": "Mo to 7 Mo; Cl to 1 Mo; O to 2 Mo (×2)"}, "along_the_path": {"before": {"eV_against_the_top_on_the_structures_mesh": -0.42, "parting_Mo1–Cl2_Å": 2.55, "forming_Cl2–Al6_Å": 3.65, "bonded": "Mo to 7 Mo; Cl to 2 Mo (×2); O to 1 Mo; O to 2 Mo; Al to 7 Mo"}, "top": {"eV_against_the_top_on_the_structures_mesh": 0.0, "parting_Mo1–Cl2_Å": 2.78, "forming_Cl2–Al6_Å": 2.61, "bonded": "Mo to 7 Mo; Cl to 1 Mo; Cl to 2 Mo; O to 1 Mo; O to 2 Mo; Al to 7 Mo"}, "after": {"eV_against_the_top_on_the_structures_mesh": -0.23, "parting_Mo1–Cl2_Å": 3.89, "forming_Cl2–Al6_Å": 2.26, "bonded": "Mo to 7 Mo; Cl to 1 Mo; Cl to 2 Mo; O to 1 Mo; O to 2 Mo; Al to 7 Mo"}}, "at_the_top": {"bonds_to_the_slab_Å": {"Mo1–Mo(s)": [2.59, 2.72, 2.76, 2.96, 3.0, 3.1, 3.28], "Cl2–Mo(s)": [2.58], "Cl3–Mo(s)": [2.47, 2.65], "O4–Mo(s)": [1.84], "O5–Mo(s)": [2.02, 2.04], "Al6–Mo(s)": [2.63, 2.73, 2.75, 2.81, 2.96, 3.03, 3.1]}, "own_bonds_Å": {"Mo1–Cl2": 2.78, "Mo1–Cl3": 2.52, "Mo1–O4": 2.04, "Mo1–O5": 2.01, "Cl2–Al6": 2.61}, "bader_charge_e": -1.59, "bader_charges_e": {"Mo1": 0.99, "Cl2": -0.67, "Cl3": -0.59, "O4": -0.95, "O5": -1.03, "Al6": 0.66}, "work_function_eV": {"clean": 4.27, "with_it": 4.76}, "d_band_centre_of_the_bonded_atoms_when_clean_eV": -0.17, "largest_move_of_a_slab_atom_Å": 0.28, "wavenumbers_cm-1": "78i 79 100 122 148 165 177 191 214 230 246 267 275 376 440 452 529 656", "structure_Å": "Mo1 0.00 0.00 1.10; Cl2 0.60 2.36 2.42; Cl3 1.72 -1.68 1.84; O4 -1.19 -1.44 1.90; O5 -1.69 1.10 1.20; Al6 1.05 4.50 0.99; Mo(s) 0.17 0.04 -1.49; Mo(s) 1.89 2.02 -0.66; Mo(s) -2.35 0.50 -0.63; Mo(s) 1.01 -2.38 -0.61; Mo(s) -0.67 2.52 0.18; Mo(s) 2.80 -0.32 0.08; Mo(s) -1.59 -2.02 0.21; Mo(s) 1.03 4.43 -1.64; Mo(s) -1.45 4.94 -0.66; Mo(s) 2.68 6.31 -0.69; Mo(s) 0.17 6.90 0.04; Mo(s) 3.62 3.91 0.02"}}, "run_times": ["a search for a fragment's poses with the learned potential PET-MAD (89 atoms): 990 s on 16 vCPUs (AMD EPYC).", "a search for a step's saddles with the learned potential PET-MAD (90 atoms): 626 s on 16 vCPUs (AMD EPYC).", "rev-vdW-DF2 search for a saddle and its ends in our DFT code, with the learned potential PET-MAD choosing the steps (90 atoms): 888 s on 16 vCPUs (AMD EPYC).", "rev-vdW-DF2 relaxation of a slab in our DFT code (84 atoms): 71 s on 16 vCPUs (Intel Xeon).", "rev-vdW-DF2 single point on a slab in our DFT code, with a search for lower electronic states, 3 runs (84 to 90 atoms): 55 to 929 s each on 16 vCPUs (AMD EPYC, Intel Xeon).", "r²SCAN+rVV10 single point on a slab in our DFT code, with a search for lower electronic states, 2 runs (84 to 90 atoms): 183 to 274 s each on 16 vCPUs (AMD EPYC).", "optB88-vdW single point on a slab in our DFT code, with a search for lower electronic states, 2 runs (84 to 90 atoms): 68 to 81 s each on 16 vCPUs (AMD EPYC, Intel Xeon).", "RPBE single point on a slab in our DFT code, with a search for lower electronic states, 2 runs (84 to 90 atoms): 77 to 168 s each on 16 vCPUs (AMD EPYC, Intel Xeon).", "searches for saddles and their ends with a learned potential, and not DFT (90 atoms): 26 s on one shared H100.", "rev-vdW-DF2 force constants of an adsorbate by finite differences in our DFT code (90 atoms): 798 s on 16 vCPUs (AMD EPYC)."]}